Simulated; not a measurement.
{"formula": "LaCo2SbN", "space_group": "Cmcm", "property": "altermagnetism and spin splitting", "method": {"name": "r²SCAN", "program": "The DFT code and BoltzTraP2 26.3.1", "known_error": "Its classing of a given order agreed with a second analysis for all 137 antiferromagnets in our tests, and r²SCAN overstated the largest splitting by 40% in the one metal that we set against photoemission (Yang et al., arXiv:2405.12575)."}, "notes": ["In the calculated order, spins are opposed in all of the Co–Co pairs at 2.80 Å and in none at 3.10 Å. The real crystal's pattern can be another.", "The remaining notes are on the crystal's structure and ground state.", "r²SCAN can give a metal moments that are too large, or that the real one lacks, and can choose the wrong order.", "r²SCAN puts the magnetic metals Cr, Fe and Co too low in energy beside many of their compounds, so this crystal's energy above the hull may be too high."], "structure": {"cell": {"a": 3.9, "b": 11.737, "c": 7.108}, "sites": [["La", "4c", 0, 0.4565, 0.25], ["Co", "8f", 0, 0.1522, 0.0528], ["Sb", "4c", 0, 0.7306, 0.25], ["N", "4a", 0, 0, 0]], "relaxed_in": "r²SCAN", "starting_structure": "a calculated one, made by putting other elements into a structure from the Materials Project or the Crystallography Open Database and relaxing it with the learned potential PET-OMat"}, "values": {"is_altermagnet": true, "largest_spin_moment_within_a_sphere_μB": 1.2, "wave_type": "d", "mean_splitting_in_the_top_1_eV_of_filled_states_eV": 0.041, "mean_splitting_in_the_bottom_1_eV_of_empty_states_eV": 0.073, "largest_splitting_in_those_filled_states_eV": 0.473, "largest_spin_polarisation_of_a_current_percent": 9, "is_clearly_below_other_sorts_of_order": false, "best_other_order_less_best_altermagnet_meV_per_magnetic_atom": 3.4}, "ground_state": {"method": "r²SCAN", "program": "dft", "energy_above_hull_meV_per_atom": 74, "magnetic_order": "antiferromagnetic"}, "notes_on_the_results": {"notes": ["It is an altermagnet, of d-wave type. No translation or inversion takes one spin's atoms to the other's, but a twofold rotation does. So the two spins' bands are split, with a sign that changes across two surfaces through Γ. Of the orders that were searched, the best that isn't an altermagnet lies 13 meV per Co higher. That compares the best order of each sort on the structure and k-points of the search's rougher runs, and so leaves out what each gains by relaxing. An order that alternates from cell to cell is no altermagnet. For each of the 5 distinct ways to double the cell, the one that is most like this order was also run, with no atom moved from this order's own relaxed structure. The lowest of those, which alternates across the (001) planes, lies within 4 meV per Co of it, which is too close to rank. The energy that is given for the best other order counts the lowest of the doubled cells too.", "The splittings leave out spin–orbit coupling, and are between each band and the same band of the other spin at its k-point. A mean splitting is over a mesh of 1,009 k-points that is skewed to keep off the planes where symmetry allows no splitting. The largest splitting found in the top 1 eV of the filled states is 0.47 eV, between −0.16 and +0.32 eV from the Fermi level, at a point near k = (0.36, 0.72, 0.33). Bands are paired in order of energy, which understates a splitting where they cross. By BoltzTraP2, at 300 K and with one relaxation time for both spins, a current is polarised by up to 9%, one way along [0 1 2] and the other way along [0 1 −2]. Here k is in the reciprocal axes of the conventional cell."]}, "run_times": {"this_property": ["r²SCAN single point with band energies (10 atoms, 540 k-points, bands at 504 k-points, spin-polarised): 40 s on 16 vCPUs (AMD EPYC).", "BoltzTraP2, band interpolation and Boltzmann transport for one spin (10 atoms, 7 bands, 357 irreducible k-points): 5 s on 16 vCPUs (Intel Xeon).", "r²SCAN single point, 6 runs (spin-polarised): from 15 s (10 atoms, 320 k-points) to 99 s (20 atoms, 160 k-points) on 16 vCPUs, summing to 3.8 min.", "Together these used 73 vCPU-minutes."]}}